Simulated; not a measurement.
{"formula": "TeSe3O", "space_group": "P1", "property": "lattice thermal conductivity", "of": {"temperature_K": 300}, "method": {"name": "the phonons' Boltzmann equation with three-phonon, four-phonon and isotope scattering, and wave-like tunnelling between branches, on forces from r²SCAN+rVV10", "program": "The DFT code, phono3py 4.13 and FourPhonon 1.3, with our own scripts for the force constants", "known_error": "In our test of r²SCAN near 300 K on 7 crystals with such strongly damped phonons, it was typically a factor of 1.4 from the measured value, and mostly too low."}, "notes": ["Te and Se are ordered here on sites with like surroundings, over which a real sample may mix them at random. The conductivity is the ordered model's. Scattering by disorder is left out, so the disordered alloy's may be several times lower, above all where it mixes unlike masses.", "The conductivity is a mean over directions, for the perfect lattice as it is at 0 K, whether or not that survives to this temperature.", "The force constants were fitted to the forces in 296 randomly displaced supercells, with Born charges found by perturbation theory with r²SCAN.", "The strongest bonds set the cubic forces' share, which says little of a loosely held atom.", "The carriers' medians are weighted by the heat that each mode carries, and that of the free path needn't be the product of the other two. These medians follow whichever modes still carry the heat, so more scattering can raise them.", "Branches are counted from the lowest at each wavevector.", "The phonons' mesh has 945 wavevectors, and a listed mode's share of the heat is that of all its equivalent wavevectors together. The modes nearest Γ also stand for the longer waves that the mesh misses, so their shares, and those of the lowest frequencies, depend on the mesh.", "Tunnelling between branches is in the conductivity, and is left out of the shares of the heat and of the medians.", "An element's sites are numbered in the order in which the structure lists them.", "Wavevectors q are in the reciprocal axes of the conventional cell.", "The values leave out spin–orbit coupling.", "The remaining notes are on the crystal's structure and ground state.", "The gap in r²SCAN+rVV10 is typically 20 to 30% too narrow, by our tests.", "With spin–orbit coupling a gap in r²SCAN+rVV10 is usually too narrow, so it needn't be nearer the real one than the gap without."], "caution": "Some of these results are doubtful; see the notes after them.", "structure": {"cell": {"a": 4.292, "b": 6.213, "c": 9.954, "alpha": 101.27, "beta": 98.02, "gamma": 95.71}, "sites": [["Te", "1a", 0, 0, 0], ["Te", "1a", 0.3267, 0.5529, 0.8576], ["Se", "1a", 0.1193, 0.5622, 0.3597], ["Se", "1a", 0.2708, 0.9002, 0.7171], ["Se", "1a", 0.2645, 0.2219, 0.4055], ["Se", "1a", 0.4219, 0.3339, 0.0748], ["Se", "1a", 0.8498, 0.7148, 0.5411], ["Se", "1a", 0.8767, 0.9728, 0.251], ["O", "1a", 0.3326, 0.8015, 0.0154], ["O", "1a", 0.7718, 0.6078, 0.887]], "relaxed_in": "r²SCAN+rVV10", "starting_structure": "a calculated one from the Alexandria database"}, "values": {"conductivity_W_per_m_K": 0.63, "conductivity_by_axis_W_per_m_K": {"a": 0.61, "b": 0.7, "c": 0.55}, "principal_conductivities_W_per_m_K": [0.55, 0.61, 0.72], "isotopically_pure_conductivity_W_per_m_K": 0.63, "conductivity_in_100_nm_grains_W_per_m_K": 0.53, "conductivity_by_axis_within_one_100_nm_grain_W_per_m_K": {"a": 0.55, "b": 0.58, "c": 0.45}, "frequency_below_which_heat_is_carried_in_100_nm_grains_cm-1": {"50%": 26, "90%": 95}, "percent_of_heat_by_the_lowest_three_branches_in_100_nm_grains": 73, "lattice_thermal_diffusivity_mm2_per_s": 0.42, "isochoric_heat_capacity_MJ_per_m3_K": 1.48, "heat_carriers": {"median_free_path_nm": 14, "median_speed_km_per_s": 1.5, "median_lifetime_ps": 8.3, "percent_of_heat_capacity_that_carries_half_the_heat": 0.59}, "frequency_below_which_heat_is_carried_cm-1": {"50%": 23, "90%": 72}, "percent_of_heat_by_frequency_cm-1": {"0 to 20": 41, "20 to 40": 36, "40 to 60": 11, "60 to 80": 3, "80 to 100": 2, "100 to 120": 1, "120 to 140": 1, "140 to 160": 0, "160 to 180": 1, "over 180": 4}, "percent_of_heat_by_branch": {"1": 25, "2": 25, "3": 28, "4": 4, "5": 4, "6": 2, "7 to 30": 12}, "modes_that_carry_the_most_heat": [{"branch": 1, "at": "q = (0, 0, 1/7)", "equivalent_wavevectors": 2, "frequency_cm-1": 8, "speed_km_per_s": 1.9, "lifetime_ps": 88, "percent_of_heat": 3.6}, {"branch": 3, "at": "q = (0, 1/9, 0)", "equivalent_wavevectors": 2, "frequency_cm-1": 17, "speed_km_per_s": 2.7, "lifetime_ps": 26, "percent_of_heat": 2.9}, {"branch": 3, "at": "q = (0, 0, 1/7)", "equivalent_wavevectors": 2, "frequency_cm-1": 12, "speed_km_per_s": 2.4, "lifetime_ps": 33, "percent_of_heat": 2.1}, {"branch": 2, "at": "q = (0, 1/9, 0)", "equivalent_wavevectors": 2, "frequency_cm-1": 11, "speed_km_per_s": 1.7, "lifetime_ps": 45, "percent_of_heat": 2.0}, {"branch": 3, "at": "q = (1/15, 0, 0)", "equivalent_wavevectors": 2, "frequency_cm-1": 15, "speed_km_per_s": 2.7, "lifetime_ps": 19, "percent_of_heat": 1.8}, {"branch": 3, "at": "q = (0, 1/9, −1/7)", "equivalent_wavevectors": 2, "frequency_cm-1": 21, "speed_km_per_s": 2.8, "lifetime_ps": 15, "percent_of_heat": 1.6}, {"branch": 1, "at": "q = (0, 1/9, −1/7)", "equivalent_wavevectors": 2, "frequency_cm-1": 7, "speed_km_per_s": 1.4, "lifetime_ps": 60, "percent_of_heat": 1.6}, {"branch": 1, "at": "q = (0, 1/9, 0)", "equivalent_wavevectors": 2, "frequency_cm-1": 9, "speed_km_per_s": 1.8, "lifetime_ps": 34, "percent_of_heat": 1.6}], "heat_capacity_weighted_anharmonic_linewidth_percent_of_frequency": 7.3, "cubic_forces_at_classical_thermal_displacements_percent_of_harmonic": 18, "four_phonon_percent_of_heat_carrying_phonons_scattering": 14, "tunnelling_percent_of_conductivity": 26}, "ground_state": {"method": "r²SCAN+rVV10", "program": "dft", "energy_above_hull_meV_per_atom": 111, "magnetic_order": "none"}, "notes_on_the_results": {"notes": ["The direction of the lowest principal value lies 9° from c.", "The conductivity would be 15% higher without four-phonon scattering, and unchanged in the relaxation-time approximation.", "Our own correction for the longest sound waves, which phono3py's mesh samples poorly, gives 11% of the conductivity.", "The grains' walls are taken to scatter every phonon. The conductivity in grains includes 0.16 W/(m K) of tunnelling, which was calculated again with the walls' scattering added to the modes' widths. The values by axis within one grain include tunnelling.", "Tunnelling isn't calculated again for the mean values without four-phonon scattering and with one isotope of each element, but is held at 0.16 W/(m K).", "By the fitted force constants, the lowest optical mode at Γ is 39 cm⁻¹, moving the atoms mostly along b, with 66% of its kinetic energy on Se (20% on Se1 and 20% on Se3) and 31% on Te (18% on Te2 and 13% on Te1); and the lowest mode of the waves that double the cell, at q = (1/2, 0, 1/2), is 15 cm⁻¹, with 72% of its kinetic energy on Te (43% on Te1 and 29% on Te2) and 19% on Se. Under 40 cm⁻¹ the fit can be off by tens of cm⁻¹, and can hide a weak instability. A mode can be low because its atoms are heavy, so these shares needn't show which atom is held most loosely. But a separate calculation by frozen waves gave 3 cm⁻¹ for the lowest mode of the waves that double the cell. So at least one of the two calculations is off there, and the conductivity may be too.", "At 300 K its phonons are strongly damped. Heat then also shifts their frequencies, which is left out, and can change the value by a third or more.", "In its harmonic spectrum, by frozen waves, a mode at Γ or on the zone's boundary is too soft, beside the calculation's noise, to be sure of its frequency or that it's real."]}, "run_times": {"this_property": ["Drawing of randomly displaced supercells: 3 s on 4 vCPUs (Intel Xeon).", "r²SCAN+rVV10 single point, 239 runs: from 15 s (30 atoms, 8 k-points) to 3.8 min (50 atoms, 2×2×2 k-mesh) on 4 vCPUs, summing to 3.0 h.", "r²SCAN+rVV10 single point, 3 runs (50 atoms): from 4 s (12 k-points) to 4 s (24 k-points) on one H100 GPU, summing to 12 s.", "r²SCAN+rVV10 single point, 58 runs: from 6 s (30 atoms, 12 k-points) to 23 s (50 atoms, 8 k-points) on 16 vCPUs, summing to 13 min.", "r²SCAN DFPT permittivity and Born charges with their ground state (10 atoms, 80 k-points, further k-points of its own for the field's response): 6 s on one H100 GPU.", "phono3py and FourPhonon, phonon Boltzmann transport with three-phonon scattering and randomly sampled four-phonon processes, after a fit of force constants to given forces (10 atoms, 945 three-phonon q-points): 14 min on 16 vCPUs (AMD EPYC).", "Together these used 19 vCPU-hours and 18 s of an H100."]}}